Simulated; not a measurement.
{"series": "Capture at the levels of Ti_i in silicon", "what_changes": "the charge", "about": "These values are gathered from the members' own records, and the series may have further members that aren't given here. A pair of members is compared in the methods that have both. The methods disagree on it if two put it in opposite orders, each by more than any stated margin, and it's otherwise too close to tell if one is within that margin. Signs are counted likewise. A percentage is null where the mean size is within the margin. Agreement between methods doesn't show that they're right.", "quantities": [{"quantity": "the level above the valence band, in eV", "methods_and_checks": ["DFT, in supercells of 120 to 224 sites, with the screened hybrid HSE06, r²SCAN with 1/ε∞ of exact exchange (DD-r²SCAN), the middle-range hybrid HISS and plain r²SCAN. Each has its own band edges and its own curves, along the line between the two charges' minima. A small v is a vacancy. HSE06's levels passed their lab check, missing 55 measured ones, mostly in Si, Ge and GaN, by 0.13 eV on average (10% of the gap), while HISS's and r²SCAN's failed it. HSE06's differences within a host missed by 0.14 eV, nearly their own mean size, its only three in oxides were about 0.4 eV too shallow, and no gate oxide or silicon nitride was checked."], "members": [{"member": "(+2/+1)", "note": "Its own record has further notes. It's outside the gap in r²SCAN.", "HSE06": 0.13, "DD-r²SCAN": 0.06, "HISS": 0.33, "r²SCAN": -0.11}, {"member": "(+1/0)", "note": "Its own record has further notes.", "HSE06": 1.06, "DD-r²SCAN": 1.01, "HISS": 1.4, "r²SCAN": 0.69}], "agreement": {"margin": 0.03, "all methods": {"on_each_pair's_order": {"disagree": 0}}, "DD-r²SCAN against HSE06": {"on_each_member's_sign": {"disagree": 0}, "on_each_pair's_order": {"disagree": 0}, "mean_difference": -0.06, "mean_absolute_difference_as_percent_of_the_mean_size": 10.1, "mean_absolute_difference_in_changes_between_members_as_percent_of_their_mean_size": 2.2}, "HISS against HSE06": {"on_each_member's_sign": {"disagree": 0}, "on_each_pair's_order": {"disagree": 0}, "mean_difference": 0.27, "mean_absolute_difference_as_percent_of_the_mean_size": 45.4, "mean_absolute_difference_in_changes_between_members_as_percent_of_their_mean_size": 15.1}, "r²SCAN against HSE06": {"on_each_pair's_order": {"disagree": 0}, "mean_difference": -0.305, "mean_absolute_difference_as_percent_of_the_mean_size": 51.3, "mean_absolute_difference_in_changes_between_members_as_percent_of_their_mean_size": 14.0}}}, {"quantity": "the mean of the two charges' relaxation energies, in eV", "methods_and_checks": ["DFT, in supercells of 120 to 224 sites, with the screened hybrid HSE06, r²SCAN with 1/ε∞ of exact exchange (DD-r²SCAN), the middle-range hybrid HISS and plain r²SCAN. Each has its own band edges and its own curves, along the line between the two charges' minima. A small v is a vacancy. These missed their lab check: 20 in HSE06, mostly in GaN, were too large by 0.17 eV on average (53% of their mean), as an offset and not a factor, though changes within a host were good to 28%."], "members": [{"member": "(+2/+1)", "note": "Its own record has further notes.", "HSE06": 0.06, "DD-r²SCAN": 0.06, "HISS": 0.06, "r²SCAN": 0.05}, {"member": "(+1/0)", "note": "Its own record has further notes.", "HSE06": 0.04, "DD-r²SCAN": 0.04, "HISS": 0.03, "r²SCAN": 0.03}], "agreement": {"margin": 0.03, "all methods": {"on_each_member's_sign": {"disagree": 0}, "on_each_pair's_order": {"agree": 0, "disagree": 0}}, "DD-r²SCAN against HSE06": {"on_each_member's_sign": {"disagree": 0}, "on_each_pair's_order": {"agree": 0, "disagree": 0}, "mean_difference": 0.0, "mean_absolute_difference_as_percent_of_the_mean_size": 0.0, "mean_absolute_difference_in_changes_between_members_as_percent_of_their_mean_size": null}, "HISS against HSE06": {"on_each_member's_sign": {"disagree": 0}, "on_each_pair's_order": {"agree": 0, "disagree": 0}, "mean_difference": -0.005, "mean_absolute_difference_as_percent_of_the_mean_size": 10.0, "mean_absolute_difference_in_changes_between_members_as_percent_of_their_mean_size": null}, "r²SCAN against HSE06": {"on_each_member's_sign": {"disagree": 0}, "on_each_pair's_order": {"agree": 0, "disagree": 0}, "mean_difference": -0.01, "mean_absolute_difference_as_percent_of_the_mean_size": 20.0, "mean_absolute_difference_in_changes_between_members_as_percent_of_their_mean_size": null}}}, {"quantity": "the classical barrier to capturing a hole, in eV, where the level is in the gap and the curves give one under 2.5", "methods_and_checks": ["DFT, in supercells of 120 to 224 sites, with the screened hybrid HSE06, r²SCAN with 1/ε∞ of exact exchange (DD-r²SCAN), the middle-range hybrid HISS and plain r²SCAN. Each has its own band edges and its own curves, along the line between the two charges' minima. A small v is a vacancy. These missed their lab check: half of 16 in HSE06 were 0.12 to 2.3 eV where the measured activation energy is under 0.09, so a high one doesn't show that the real capture is slow."], "members": [{"member": "(+2/+1)", "note": "Its own record has further notes. HSE06's, DD-r²SCAN's and HISS's rest on an extended curve.", "HSE06": 0.02, "DD-r²SCAN": 0.0}, {"member": "(+1/0)", "note": "Its own record has further notes. HSE06's is over 2.5."}]}]}